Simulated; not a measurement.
{"title": "CH₃Cl(g) → CH₃* + Cl*, at an atom of a step's edge and a top atom bonded to it (bare C and bare Si) on otherwise H-covered 4H-SiC(0001) with bilayer steps", "sort": "dissociative adsorption", "process": "epitaxy on 4H-SiC from the vapour, or its doping, pretreatment or contamination", "equation": "CH₃Cl(g) → CH₃* + Cl*", "surface": "H-covered 4H-SiC(0001) with bilayer steps: the face that ends in Si, with a strip of the top bilayer, four zigzag chains wide, that runs along ⟨11-20⟩ and repeats every eight. The slab is two atomic layers thinner between the strips. The site is at the edge that ends in atoms with one dangling bond each. At the other edge, a top atom of Si is bonded to the lower terrace, and one of C bears two H. The terraces are far narrower than an off-axis wafer's, and only one of the polytype's two sorts of bilayer is on top. Each dangling bond bears H, except at the reacting site. The site is an atom of a step's edge and a top atom bonded to it (C and Si), which are bare. What it costs to uncover a site isn't counted. In the equation, * marks a group on the surface.", "molecules": ["chloromethane"], "series": [{"series": "dissociative adsorption, as the reaction changes (crystal: 4H-SiC; face: (0001) with bilayer steps; cover of the other sites: H; at an atom of a step's edge and a top atom bonded to it (bare C and bare Si))", "what_changes": "the reaction", "here": "CH₃Cl(g) → CH₃* + Cl*"}, {"series": "dissociative adsorption, as the site changes (reaction: CH₃Cl(g) → CH₃* + Cl*; crystal: 4H-SiC; face: (0001) with bilayer steps; cover of the other sites: H)", "what_changes": "the site", "here": "at an atom of a step's edge and a top atom bonded to it (bare C and bare Si)"}, {"series": "dissociative adsorption, as the face changes (reaction: CH₃Cl(g) → CH₃* + Cl*; crystal: 4H-SiC; cover of the other sites: H; site: an atom of a step's edge and a top atom bonded to it)", "what_changes": "the face", "here": "(0001) with bilayer steps, at an atom of a step's edge and a top atom bonded to it (bare C and bare Si)"}], "method": {"slab": "The slab has 6 atomic layers, and was built at the bulk's r²SCAN+rVV10 lattice constants. Its lowest two layers are held, as is the underside's ending of H. The top's reconstruction and cover were chosen, and weren't tested against others. For this record DFT relaxed all but the 96 held atoms of the slab's 222 (Si₈₀C₈₀H₆₂), in a periodic cell of 12.30 by 21.30 Å at 90° (2.62 nm²) that is 22.5 Å high.", "dft": "Plane-wave PAW DFT in our DFT code, with a cutoff of 510 eV (around which the plane waves fade out), the single k-point (0.25, 0.25), Gaussian smearing of 0.02 eV and a dipole correction. Each gas is one molecule in a box, at the same cutoff. Structures were converged on r²SCAN+rVV10's own forces, to 0.03 eV/Å unless a doubt says otherwise, by our optimiser, in which a learned potential only chooses the next point. Each energy is then a single point with a search for lower electronic states, magnetic ones included. The values in HSE06-D3(BJ), rev-vdW-DF2 and RPBE are such single points on r²SCAN+rVV10's structures, and not those methods' own minima or saddles. RPBE has no dispersion term, so can put a state that dispersion binds, as it does a large adsorbed molecule, far too high.", "search": "Paths were searched with the potential PET-MAD (PET-MAD-S 1.6, learned from r²SCAN without spin), with D3(BJ) added. From 2 choices of reacting atoms it relaxed 95 poses with the bonds half made, tried to climb from 4 of them to saddles, and drove the bonds from 10 other starts, and found 10 paths, repeats included. The choices were of these sorts: CH₃ goes to the C atom and Cl to the Si atom; CH₃ goes to the Si atom and Cl to the C atom. 2 of the lowest paths were then tried in DFT. The record gives one that runs downhill from the gas if there is one, and otherwise the lowest, preferring those without side reactions. Each saddle has a negative curvature in DFT, and was followed down on both sides. A lower path, or another reaction altogether, may exist. Any barrier between the gas and the path's start wasn't searched for in DFT.", "clusters": "A value “on a cluster” is the slab's in HSE06-D3(BJ), plus the named method's less HSE06-D3(BJ)'s on C10H25ClSi5, which is cut from each structure around the reacting atoms, with H on its 20 cut bonds. A gas is its own cluster. Those runs are our DFT code's, all-electron and scalar-relativistic, with the functionals in x2c-TZVPPall with added diffuse functions, and with no counterpoise correction. Whatever the cluster leaves out, such as most of a molecule's binding by dispersion, stays the hybrid's. As a test of the cut, the change from r²SCAN+rVV10 to HSE06-D3(BJ) in the reaction energy differs by 0.06 eV between cluster and slab, or 2% of that value.", "zero_point_terms": "They are harmonic, from the vibrations of 15 atoms at and around the reacting bonds, with all the others held. Each is for r²SCAN+rVV10's own states, and needn't suit a method whose value is between others.", "warnings": "The optimiser's points go through the program's interface for dynamics, which can warn of a trajectory's energy whenever the search jumps to an unrelated structure. A real change of electronic state at a given structure shows against its single point, and is then listed as a doubt."}, "known_errors": ["This sort of step missed our check against measurements. Against 3 measured activation energies of hydrides' and HCl's sticking on Si(001) and Ge(001), with zero-point terms added and the lowest of our mechanisms for each, r²SCAN+rVV10 was off by 0.33 eV on average (98% of their mean size), and too low in each. On the same structures the error was 0.26 eV (77%) in HSE06-D3(BJ), 0.21 eV (62%) in rev-vdW-DF2, 0.19 eV (57%) in RPBE. An apparent activation energy of sticking is only a rough measure of the saddle's energy from the gas.", "In 94 random steps of this kind, a second search with two to four times the tries found a path more than 0.1 eV lower, or one with no barrier, in 6, where barriers averaged 1.0 eV. Six slower ones hadn't ended, and neither search can find a mechanism that wasn't among its routes.", "On our structures, mostly of non-metals, VASP's single points repeated 133 of r²SCAN+rVV10's barriers to 0.008 eV on average (1% of their mean size), and 159 reaction energies to 0.012 eV (1%). A finer k-mesh moved such values by under 0.01 eV on average (under 1%), and by 0.17 eV at most.", "Energies are electronic ones, extrapolated to no smearing, with no zero-point, thermal or entropy terms and no spin–orbit coupling. They hold for this slab and coverage, and the slab's size wasn't varied for this case."], "reacting_bonds": {"site_and_mechanism": "CH₃ goes to the C atom and Cl to the Si atom", "bonds_to_form": ["C223–C30", "Cl224–Si15"], "bonds_to_break": ["C223–Cl224"]}, "outcome": "One saddle was found on the path.", "values": [{"quantity": "barrier", "definition": "The energy of the saddle less that of the path's start.", "eV": {"r²SCAN+rVV10": 0.78, "HSE06-D3(BJ)": 1.04, "rev-vdW-DF2": 0.73, "RPBE": 0.74, "ωB97M-V on a cluster": null}, "agreement": "The slab's 3 methods with dispersion span 0.31 eV, or 40% of r²SCAN+rVV10's value.", "zero_point_term_to_add_eV": {"r²SCAN+rVV10": -0.11}}, {"quantity": "saddle's energy from the gas", "definition": "The energy of the saddle less that of the reactants apart. It's negative where the saddle lies below the gas's level.", "eV": {"r²SCAN+rVV10": -0.06, "HSE06-D3(BJ)": 0.15, "rev-vdW-DF2": -0.02, "RPBE": 0.57, "ωB97M-V on a cluster": null}, "agreement": "The slab's 3 methods with dispersion disagree on the sign, and span 0.21 eV. RPBE, without dispersion, has the opposite sign to r²SCAN+rVV10.", "zero_point_term_to_add_eV": {"r²SCAN+rVV10": -0.06}}, {"quantity": "reverse barrier", "definition": "The energy of the saddle less that of the path's end.", "eV": {"r²SCAN+rVV10": 3.68, "HSE06-D3(BJ)": 4.02, "rev-vdW-DF2": 3.52, "RPBE": 3.25, "ωB97M-V on a cluster": null}, "agreement": "The slab's 3 methods with dispersion span 0.50 eV, or 14% of r²SCAN+rVV10's value.", "zero_point_term_to_add_eV": {"r²SCAN+rVV10": -0.16}}, {"quantity": "adsorption energy", "definition": "The energy of the path's start less that of the reactants apart. It's negative where the gas binds, before it reacts. Only places near the reacting sites were searched.", "eV": {"r²SCAN+rVV10": -0.84, "HSE06-D3(BJ)": -0.89, "rev-vdW-DF2": -0.74, "RPBE": -0.17, "ωB97M-V on a cluster": -0.87}, "agreement": "The slab's 3 methods with dispersion agree on the sign, and span 0.15 eV, or 18% of r²SCAN+rVV10's value. RPBE, without dispersion, has the same sign as r²SCAN+rVV10.", "zero_point_term_to_add_eV": {"r²SCAN+rVV10": 0.05}}, {"quantity": "reaction energy", "definition": "The energy of the path's end less that of the reactants apart. It's negative where the step releases energy. The product is the minimum in which this path ends, and may not be the lowest.", "eV": {"r²SCAN+rVV10": -3.74, "HSE06-D3(BJ)": -3.87, "rev-vdW-DF2": -3.53, "RPBE": -2.68, "ωB97M-V on a cluster": -3.89}, "agreement": "The slab's 3 methods with dispersion agree on the sign, and span 0.34 eV, or 9% of r²SCAN+rVV10's value. RPBE, without dispersion, has the same sign as r²SCAN+rVV10.", "zero_point_term_to_add_eV": {"r²SCAN+rVV10": 0.1}}], "rate_constants": {"about": "log₁₀ of rates in s⁻¹ over one saddle at one site, by harmonic transition-state theory. Each takes its method's energies, and r²SCAN+rVV10's quantum vibrations of the atoms that the zero-point terms cover, with those under 50 cm⁻¹ raised to that. The spread is that of the methods with dispersion. It isn't the whole error, since tunnelling, other paths, anharmonic motion and the other atoms' entropy are left out. None is given where a barrier is too low for the theory, or from a molecule that the method binds by under 3kT. They haven't been checked against measurements, and aren't rates of growth or etching.", "tables": [{"of": "From the gas over the saddle. It's for a free site and an ideal gas at 1 Torr, and holds while adsorbed molecules mostly desorb again. None is given where they would mostly fill the site.", "rates": [{"celsius": 1100, "log10_per_second": {"r²SCAN+rVV10": 3.8, "HSE06-D3(BJ)": 3.1, "rev-vdW-DF2": 3.7, "RPBE": 1.5}, "spread_in_decades": 0.7}, {"celsius": 1350, "log10_per_second": {"r²SCAN+rVV10": 3.9, "HSE06-D3(BJ)": 3.3, "rev-vdW-DF2": 3.8, "RPBE": 2.0}, "spread_in_decades": 0.6}, {"celsius": 1600, "log10_per_second": {"r²SCAN+rVV10": 4.0, "HSE06-D3(BJ)": 3.5, "rev-vdW-DF2": 3.9, "RPBE": 2.3}, "spread_in_decades": 0.5}]}, {"of": "From the path's start over the saddle. The molecule can desorb instead, so this doesn't rank gases by how readily they react.", "rates": [{"celsius": 1100, "log10_per_second": {"r²SCAN+rVV10": 11.4, "HSE06-D3(BJ)": 10.4, "rev-vdW-DF2": 11.5, "RPBE": null}, "spread_in_decades": 1.1}, {"celsius": 1350, "log10_per_second": {"r²SCAN+rVV10": 11.8, "HSE06-D3(BJ)": 11.0, "rev-vdW-DF2": 11.9, "RPBE": null}, "spread_in_decades": 0.9}, {"celsius": 1600, "log10_per_second": {"r²SCAN+rVV10": 12.1, "HSE06-D3(BJ)": 11.4, "rev-vdW-DF2": 12.2, "RPBE": null}, "spread_in_decades": 0.8}]}, {"of": "Backwards from the path's end over the saddle.", "rates": [{"celsius": 1100, "log10_per_second": {"r²SCAN+rVV10": 2.1, "HSE06-D3(BJ)": 0.8, "rev-vdW-DF2": 2.7, "RPBE": 3.6}, "spread_in_decades": 1.9}, {"celsius": 1350, "log10_per_second": {"r²SCAN+rVV10": 4.1, "HSE06-D3(BJ)": 3.1, "rev-vdW-DF2": 4.7, "RPBE": 5.5}, "spread_in_decades": 1.6}, {"celsius": 1600, "log10_per_second": {"r²SCAN+rVV10": 5.7, "HSE06-D3(BJ)": 4.8, "rev-vdW-DF2": 6.1, "RPBE": 6.8}, "spread_in_decades": 1.3}]}]}, "notes": ["ωB97M-V on a cluster gave no energy for the saddle. A closed shell or a doublet on the cluster can't stand for the slab's spin."], "states": {"about": "All of these are r²SCAN+rVV10's, unless a key names another method. An atom's number is its place in the cell, and a bonded neighbour is any atom within about 1.3 times the sum of the covalent radii, which at a saddle can be a mere contact. Energies count from the surface before the step, with any arriving gas far away. An imaginary wavenumber is from DFT's curvature along a direction that the optimiser's model gave, so its size is a lower limit. Stiff vibrations are the harmonic ones above 1300 cm⁻¹, of the atoms around the reacting bonds alone. Bader's charges are left out where their basins were doubtful, and on a slab with covalent bonds between like atoms, where their signs can mislead. Löwdin's are on another scale, and are too positive by the electrons that their orbitals miss, as their mean shows. Atoms' moments are Hirshfeld's. A slab's gap and edges are those of the whole thin slab at its k-points, surface states and underside included, so they aren't the material's own. Those points omit Γ, so they can overstate even the slab's gap, and serve only to compare states. Where a molecule has no bound empty level, its LUMO is a state of its box. The dipole is the whole cell's, and is positive where its positive end is on top.", "in_order": [{"state": "the surface before the step", "is": "a minimum", "stiff_vibrations_per_cm": [2165, 3042], "bonded_neighbours_Å": {"Si15": "C30 1.73, C31 1.83, C27 1.84", "C30": "Si15 1.73, Si14 1.83, Si46 1.84"}, "loewdin_charges_e": {"Si15": 1.16, "C30": -1.04, "mean of all atoms": 0.04}, "gap_eV": {"r²SCAN+rVV10": 2.05, "HSE06-D3(BJ)": 2.69}, "band_edges_from_the_vacuum_eV": {"r²SCAN+rVV10": {"highest_filled": -5.47, "lowest_empty": -3.43}, "HSE06-D3(BJ)": {"highest_filled": -5.84, "lowest_empty": -3.14}}, "dipole_e_Å": -2.35}, {"state": "the arriving gas", "is": "a molecule of CH₃Cl", "lengths_Å": {"C223–Cl224": 1.78}, "stiff_vibrations_per_cm": [1375, 1478, 1480, 3068, 3167, 3170], "bonded_neighbours_Å": {"C223": "H225 1.09, H227 1.09, H226 1.09, Cl224 1.78", "Cl224": "C223 1.78"}, "loewdin_charges_e": {"C223": -0.39, "Cl224": -0.08, "mean of all atoms": 0.04}, "homo_lumo_gap_eV": {"r²SCAN+rVV10": 7.02, "HSE06-D3(BJ)": 7.53}}, {"state": "the path's start", "is": "a minimum", "energy_eV": -0.84, "lengths_Å": {"C223–C30": 3.32, "Cl224–Si15": 2.43, "C223–Cl224": 1.81}, "stiff_vibrations_per_cm": [1361, 1456, 1474, 2124, 3006, 3023, 3148, 3201], "bonded_neighbours_Å": {"Si15": "C30 1.75, C31 1.85, C27 1.86, Cl224 2.43", "C30": "Si15 1.75, Si14 1.82, Si46 1.83", "C223": "H226 1.08, H227 1.08, H225 1.09, Cl224 1.81", "Cl224": "C223 1.81, Si15 2.43"}, "loewdin_charges_e": {"Si15": 1.11, "C30": -1.09, "C223": -0.39, "Cl224": 0.13, "mean of all atoms": 0.04}, "gap_eV": {"r²SCAN+rVV10": 2.69, "HSE06-D3(BJ)": 3.3}, "dipole_e_Å": -1.78}, {"state": "the saddle", "is": "a saddle", "energy_eV": -0.06, "lengths_Å": {"C223–C30": 3.32, "Cl224–Si15": 2.17, "C223–Cl224": 2.31}, "angles_deg": {"Cl224–C223–C30": 67, "C223–Cl224–Si15": 96}, "imaginary_wavenumber_per_cm": 535, "stiff_vibrations_per_cm": [1403, 1421, 2152, 3014, 3081, 3257, 3293], "bonded_neighbours_Å": {"Si15": "C30 1.79, C31 1.85, C27 1.88, Cl224 2.17", "C30": "Si15 1.79, Si14 1.83, Si46 1.83", "C223": "H226 1.08, H227 1.08, H225 1.08", "Cl224": "Si15 2.17"}, "loewdin_charges_e": {"Si15": 1.13, "C30": -0.99, "C223": -0.36, "Cl224": -0.1, "mean of all atoms": 0.04}, "moments_muB": {"cell": 0.0, "C223": -0.31, "C30": 0.25}, "gap_eV": {"r²SCAN+rVV10": 0.21, "HSE06-D3(BJ)": 0.57}, "dipole_e_Å": -2.0}, {"state": "the path's end", "is": "a minimum", "energy_eV": -3.74, "lengths_Å": {"C223–C30": 1.57, "Cl224–Si15": 2.08, "C223–Cl224": 3.22}, "stiff_vibrations_per_cm": [1419, 1484, 1493, 2187, 3020, 3024, 3076, 3166], "bonded_neighbours_Å": {"Si15": "C27 1.86, C30 1.87, C31 1.87, Cl224 2.08", "C30": "C223 1.57, Si15 1.87, Si14 1.89, Si46 1.92", "C223": "H225 1.08, H227 1.09, H226 1.09, C30 1.57", "Cl224": "Si15 2.08"}, "loewdin_charges_e": {"Si15": 1.14, "C30": -0.74, "C223": -0.43, "Cl224": -0.26, "mean of all atoms": 0.04}, "gap_eV": {"r²SCAN+rVV10": 3.37, "HSE06-D3(BJ)": 4.0}, "dipole_e_Å": -2.49}]}, "structures": {"about": "Positions in Å of the reacting groups and the atoms that hold them, with the vacuum along +z. The slab is periodic in its plane, so two bonded atoms may be printed a cell apart. The minima and saddles are r²SCAN+rVV10's.", "the path's start": "Si14 3.11 8.81 12.72; Si15 6.09 8.81 12.52; C27 6.16 6.99 12.15; C30 4.61 9.66 12.12; C31 7.69 9.64 12.12; Si46 4.61 9.76 10.29; C223 5.43 10.50 15.22; Cl224 6.11 8.84 14.95; H225 5.01 10.80 14.26; H226 4.68 10.39 15.99; H227 6.26 11.12 15.54", "the saddle": "Si14 3.09 8.80 12.74; Si15 6.12 8.81 12.64; C27 6.16 6.99 12.14; C30 4.61 9.60 12.09; C31 7.69 9.64 12.12; Si46 4.61 9.75 10.27; C223 5.34 11.00 15.01; Cl224 6.13 8.84 14.81; H225 4.94 11.16 14.02; H226 4.65 10.76 15.81; H227 6.29 11.43 15.28", "the path's end": "Si14 3.08 8.73 12.76; Si15 6.16 8.72 12.74; C27 6.16 6.96 12.13; C30 4.63 9.65 12.21; C31 7.69 9.61 12.13; Si46 4.62 9.77 10.30; C223 4.66 10.95 13.09; Cl224 6.21 8.72 14.81; H225 4.17 11.80 12.63; H226 4.16 10.77 14.05; H227 5.67 11.27 13.33"}, "run_times": ["relaxations with the learned potential PET-MAD and D3(BJ) (222 atoms): 56 s on 8 vCPUs (AMD EPYC).", "search for the step's paths with the learned potential PET-MAD and D3(BJ) (227 atoms): 3,612 s on 16 vCPUs (AMD EPYC).", "r²SCAN+rVV10 relaxation in our DFT code, with the learned potential PET-MAD choosing the steps, 3 runs (222 to 227 atoms): 89 to 161 s each on 16 vCPUs (AMD EPYC, AMD EPYC 9755).", "r²SCAN+rVV10 single point in our DFT code, with a search for lower electronic states, 9 runs (222 to 227 atoms): 156 to 1,205 s each on 16 vCPUs (AMD EPYC, Intel Xeon).", "r²SCAN+rVV10 relaxation of a molecule in our DFT code, with the learned potential PET-MAD choosing the steps (5 atoms): 29 s on 8 vCPUs (Intel Xeon).", "r²SCAN+rVV10 single point of a molecule in our DFT code, with a search for lower electronic states (5 atoms): 42 s on 8 vCPUs (Intel Xeon).", "r²SCAN+rVV10 search for saddles and their ends in our DFT code, with the learned potential PET-MAD choosing the steps, 2 runs (227 atoms): 1,717 to 24,333 s each on 16 vCPUs (Intel Xeon).", "rev-vdW-DF2 single point of a molecule in our DFT code, with a search for lower electronic states (5 atoms): 24 s on 8 vCPUs (AMD EPYC 9755).", "RPBE single point of a molecule in our DFT code, with a search for lower electronic states (5 atoms): 28 s on 8 vCPUs (AMD EPYC 9755).", "HSE06-D3(BJ) single point of a molecule in our DFT code, with a search for lower electronic states (5 atoms): 18 s on 8 vCPUs (AMD EPYC 9755).", "rev-vdW-DF2 single point in our DFT code, with a search for lower electronic states (222 atoms): 130 s on 16 vCPUs (AMD EPYC).", "RPBE single point in our DFT code, with a search for lower electronic states (222 atoms): 99 s on 16 vCPUs (AMD EPYC).", "HSE06-D3(BJ) single point in our DFT code, with a search for lower electronic states (222 atoms): 28 s on one H200.", "rev-vdW-DF2 single points on 3 structures in our DFT code, with a search for lower electronic states (227 atoms): 1,531 s on 16 vCPUs (Intel Xeon).", "RPBE single points on 3 structures in our DFT code, with a search for lower electronic states (227 atoms): 475 s on 16 vCPUs (Intel Xeon).", "HSE06-D3(BJ) single points on 3 structures in our DFT code, with a search for lower electronic states (227 atoms): 3,788 s on 16 vCPUs (Intel Xeon).", "r²SCAN+rVV10 force constants by finite differences in our DFT code, 4 runs (222 to 227 atoms): 1,119 to 11,552 s each on 16 vCPUs (AMD EPYC, Intel Xeon).", "r²SCAN+rVV10 force constants by finite differences in our DFT code (5 atoms): 126 s on 8 vCPUs (AMD EPYC 9755).", "single points of a molecule or a capped cluster in HSE06-D3(BJ), ωB97M-V, r²SCAN+rVV10, in a triple-zeta basis, in our DFT code, 4 runs (5 to 41 atoms): 12 to 193 s each on 8 vCPUs (Intel Xeon)."]}